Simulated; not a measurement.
{"formula": "La3CoGaS7", "space_group": "P6_3", "property": "altermagnetism and spin splitting", "method": {"name": "r²SCAN", "program": "dft", "known_error": "Its classing of a given order agreed with a second analysis for all 137 antiferromagnets in our tests, so it is as sure as the calculated order and structure."}, "notes": ["These values belong to the calculated collinear order, which may well not be the real one, and another order would have others.", "The remaining notes are on the crystal's structure and ground state.", "r²SCAN can choose the wrong magnetic order, or give one to a crystal that really has none."], "caution": "The crystal's structure or ground state is in some doubt; see the notes after the results.", "values": {"is_altermagnet": false, "largest_spin_moment_within_a_sphere_μB": 2.41, "best_other_order_less_best_altermagnet_meV_per_magnetic_atom": -12}, "structure": {"cell": {"a": 10.185, "c": 6.088}, "sites": [["La", "6c", 0.143, 0.3736, 0], ["Co", "2a", 0, 0, 0.2938], ["Ga", "2b", "1/3", "2/3", 0.4202], ["S", "2b", "1/3", "2/3", 0.7873], ["S", "6c", 0.0882, 0.2261, 0.553], ["S", "6c", 0.098, 0.5788, 0.2744]], "relaxed_in": "r²SCAN", "starting_structure": "a measured one from the Crystallography Open Database"}, "ground_state": {"method": "r²SCAN", "program": "dft", "energy_above_hull_meV_per_atom": 3, "magnetic_order": "antiferromagnetic", "kind_of_order_is_decided_in_this_method": false}, "notes_on_the_results": {"notes": ["In the calculated order, spins are opposed in all of the Co–Co pairs at 3.04 Å. The real crystal's pattern can be another.", "It isn't an altermagnet, since a translation takes one spin's atoms to the other's, which makes the two spins' bands the same at every k-point. Of the orders that were searched, the best altermagnet lies 12 meV per Co higher. That compares the best order of each sort on the structure and k-points of the search's rougher runs, and so leaves out what each gains by relaxing.", "The remaining notes are on the crystal's structure and ground state.", "The magnetic order is undecided, since the states that were compared may fill their orbitals differently.", "In its magnetic order, a distortion shifts atoms by up to 0.04 Å, which is averaged out in the structure that is given.", "Without a U, the gap in r²SCAN of a compound with moments on an open d shell can be several times too narrow."]}}